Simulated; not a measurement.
{"formula": "ZrSnS2", "space_group": "R-3m", "property": "relaxed structure and formation energy", "method": {"name": "r²SCAN", "program": "dft", "known_error": "On compounds other than oxides and halides in our tests, it missed measured formation enthalpies by 0.06 eV per atom and volumes by 1.6% on average. Its competing phases and elements may have used any of our builds. Put on one zero, their energies agreed within 0.13 meV per atom in nine of ten, but about one magnetic run in fifty ended in another state."}, "notes": ["A learned potential took the relaxation's first steps, and DFT finished it. No distortion of lower symmetry was looked for, except any that an order of spins or orbitals brings, so the crystal may be unstable against one.", "The values with spin–orbit coupling rest on a further run, with no atom moved. All the others leave it out.", "The hull is built from a list of measured and predicted phases of these elements, in the same method. Most of those were relaxed by a learned potential and then loosely by DFT, which in a few left the potential's cell as it was.", "In our tests the cohesive energies of 22 transition metals missed by 0.4 eV per atom on average, and a compound carries its elements' errors in proportion.", "The states at the Fermi level are averaged over about 0.1 eV.", "Our list of phases has no other structure of this formula, so none was compared."], "structure": {"cell": {"a": 3.565, "c": 26.252}, "sites": [["Zr", "3a", 0, 0, 0], ["Sn", "3b", 0, 0, 0.5], ["S", "6c", 0, 0, 0.3919]], "relaxed_in": "r²SCAN", "before_relaxation": {"source": "a calculated one from the Alexandria database", "space_group": "R-3m", "cell": {"a": 3.564, "c": 26.46}, "sites": [["Zr", "3a", 0, 0, 0], ["Sn", "3b", 0, 0, 0.5], ["S", "6c", 0, 0, 0.3923]]}}, "values": {"formation_energy_eV_per_atom": -1.231, "energy_above_hull_meV_per_atom": 114, "cohesive_energy_eV_per_atom": 4.95, "band_gap_eV": 0.0, "states_at_fermi_level_per_eV_per_atom": 0.5, "unenhanced_sommerfeld_coefficient_mJ_per_K2_per_mol_of_atoms": 1.17, "density_g_per_cm3": 4.72, "volume_Å3_per_atom": 24.08, "magnetic_order": "none", "formation_energy_with_spin_orbit_eV_per_atom": -1.228, "band_gap_with_spin_orbit_eV": 0.0, "states_at_fermi_level_with_spin_orbit_per_eV_per_atom": 0.5, "dimensions_of_bonding": 3, "is_polar": false, "nearest_neighbours_Å": {"Zr–S": 2.57, "Sn–S": 2.84}, "neighbours": {"Zr": "6 S at 2.57 Å and 6 Zr at 3.56 Å [ZrS₆ octahedron]", "Sn": "2 S at 2.84 Å (180° apart) and 6 Sn at 3.56 Å", "S": "3 Zr at 2.57 Å and 1 Sn at 2.84 Å"}, "lowest_mixture_of_other_formulas": [{"formula": "ZrS2", "space_group": "P-3m1", "share_of_atoms": 0.75, "formation_energy_eV_per_atom": -1.793, "structure_is_from": "the Materials Project"}, {"formula": "Sn", "share_of_atoms": 0.25}], "energy_above_that_mixture_meV_per_atom": 114}, "notes_on_the_results": {"notes": ["Through its 6 S, Zr shares edges with 6 Zr. That count leaves out Sn.", "The formation energy is relative to ω-Zr (lower in r²SCAN than its usual form), grey Sn and orthorhombic S₈.", "No lower state came from starting with parallel or opposed spins. The first, coarse run had moments, which died in the relaxation."]}, "run_times": {"relaxation_and_ground_state": ["The learned potential PET-MAD, first guess at the structure, which DFT may not use (4 atoms): 15 s on 4 vCPUs (AMD EPYC).", "r²SCAN single point, 7 runs: from 5 s (4 atoms, 100 k-points, spin-polarised) to 8 s (8 atoms, 200 k-points, spin-polarised, light settings) on 4 vCPUs (AMD EPYC), summing to 47 s.", "r²SCAN single point, 2 runs (8 atoms, spin-polarised, light settings): 6 s (216 k-points) and 8 s (200 k-points) on 16 vCPUs (AMD EPYC).", "r²SCAN relaxation, 2 runs (4 atoms, 432 k-points, spin-polarised, 4 steps): 15 s each on 4 vCPUs (AMD EPYC).", "r²SCAN relaxation (4 atoms, 2,700 k-points, 5 steps): 14 s on 16 vCPUs (AMD EPYC).", "r²SCAN single point with band energies (4 atoms, 578 k-points, bands at 267 k-points): 11 s on 4 vCPUs (AMD EPYC).", "r²SCAN single point with density of states (4 atoms, 2,000 k-points): 16 s on 4 vCPUs (AMD EPYC).", "r²SCAN+SOC single point with density of states (4 atoms, 2,000 k-points): 15 s on 16 vCPUs (AMD EPYC).", "Together these used 19 vCPU-minutes."]}}